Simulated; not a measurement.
{"formula": "MnFe4B2P", "space_group": "I4/mcm", "property": "plasma frequency and Fermi velocity", "method": {"name": "r²SCAN", "program": "The DFT code and BoltzTraP2 26.3.1", "known_error": "In our tests on 28 metals, its plasma frequencies missed the measured ones by 13% in the median and were mostly too high, most of all in the magnets Fe and FeSn, at 1.7 and 2.6 times the measured."}, "notes": ["BoltzTraP2 interpolated the bands from 2041 irreducible k-points. The sums over the Fermi surface are at 300 K, without spin–orbit coupling. The plasma frequency is Drude's, unscreened. All electrons are taken to have one mean free path λ, which isn't calculated. Correlations that make electrons heavier are left out.", "These are the figures of the magnetic order that is given, and can change much with that order.", "The remaining notes are on the crystal's structure and ground state.", "r²SCAN puts the magnetic metals Cr, Fe and Co too low in energy beside many of their compounds, so one that has been made can seem unstable, most of all where that element is among its competing phases.", "r²SCAN can give a metal moments that are too large, or that the real one lacks, and can choose the wrong order."], "values": {"plasma_frequency_eV": 3.56, "rms_fermi_velocity_1e5_m_per_s": 2.84, "resistivity_times_mean_free_path_1e-16_ohm_m2": 12.5, "lowest_plasma_frequency_eV": 3.37, "highest_plasma_frequency_eV": 3.65, "resistivity_times_mean_free_path_along_best_axis_1e-16_ohm_m2": 12.2, "resistivity_times_mean_free_path_along_worst_axis_1e-16_ohm_m2": 13.1, "spin_polarisation_of_current_percent": 36}, "structure": {"cell": {"a": 5.515, "c": 10.255}, "sites": [["Mn", "4c", 0, 0, 0], ["Fe", "16l", 0.1686, 0.6686, 0.1407], ["B", "8h", 0.3829, 0.8829, 0], ["P", "4a", 0, 0, 0.25]], "relaxed_in": "r²SCAN", "starting_structure": "a calculated one from the Materials Project"}, "ground_state": {"method": "r²SCAN", "program": "dft", "energy_above_hull_meV_per_atom": 38, "magnetic_order": "ferromagnetic"}, "notes_on_the_results": {"notes": ["The plasma frequency is 3.65 eV in the ab plane and 3.37 along c, with a root mean square of 3.56.", "The resistivity times λ is 12.2 × 10⁻¹⁶ Ω m² in the ab plane and 13.1 along c, with a harmonic mean of 12.5.", "The mean plasma frequency is 2.94 eV for the majority spin and 2.01 eV for the minority spin, which add in squares. In these sums the two spins have 0.23 and 0.36 states per eV and atom, with root-mean-square velocities of 3.77 and 2.05 × 10⁵ m/s. With one relaxation time, the current's spin polarisation is 36%, in favour of the majority spin."]}, "run_times": {"this_property": ["r²SCAN single point with band energies, 16 runs (16 atoms, 600 k-points, spin-polarised): from 20 s (bands at 50 k-points) to 45 s (bands at 153 k-points) on 16 vCPUs (AMD EPYC), summing to 9.7 min.", "BoltzTraP2, band interpolation and Boltzmann transport, 5 runs (16 atoms, 17 bands): from 6 s (50 irreducible k-points) to 40 s (2,041 irreducible k-points) on 4 vCPUs (AMD EPYC), summing to 71 s.", "Together these used 2.7 vCPU-hours."]}}